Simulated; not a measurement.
{"property": "binding of a point defect to a dislocation", "host": "SiC", "host_structure": "4H", "dislocation": "basal 90° Shockley partial", "burgers_vector": "1/3⟨1-100⟩, 1.78 Å long", "line": "⟨11-20⟩", "glide_plane": "(0001)", "core": "C core", "form": "glide set, with the double-period reconstruction", "defect": "C in place of Si", "series": ["Substitutes for Si, and its vacancy, at the basal 90° Shockley partial (C core; double period) in 4H-SiC, by defect", "C in place of Si at the dislocations of 4H-SiC, by dislocation"], "definition": "The defect's energy in the perfect crystal less that at its best place found at the core, each over the same cell without it, so that a positive value means attraction. The defect is defined by the atoms added and removed, and may take any shape. The main value has the Fermi level at the middle of each method's own gap, and on each side the charge that HSE06 makes stable there, among those found. The cores' own bands keep their filling.", "cell": "A periodic cell of 896 atoms, 12.3 Å long along the line, has two straight dislocations of opposite sign, joined by a ribbon of single Shockley stacking fault. Each lies 19 Å from the nearest other, and the cell was strained to cancel its mean stress, except along the line. The two cores are chemically unlike. One dislocation takes the defect.", "method": "Plane-wave PAW DFT in our DFT code, at 0 K, with no vibrations or spin–orbit coupling. Every run has a cutoff of 330 eV (the middle of its fade, and below the program's default for many elements) and Gaussian smearing of 0.01 eV. r²SCAN relaxed the structures, at its own lattice. The values in HSE06 and a dielectric-dependent r²SCAN hybrid (15.1% exact exchange, which is 1/ε∞ in r²SCAN) are single points on those. Each supercell's energy follows our DFT code's search for lower electronic states, magnetic ones included. The reference is a perfect supercell of 896 atoms with the same length along the line. Forces are under 0.02 eV/Å, at the k-point (¼, ¼, ¼). Charged cells have Kumagai and Oba's correction, with r²SCAN's static permittivity (a mean of 10.0), and the two cells are aligned by the potential at the atoms farthest from the cores. A charge counts only where our own test finds its carriers bound to the defect, and not spread through the cell or along a core. A carrier that only a hybrid's own relaxation would trap is missed.", "search": "At the core the learned potential PET-MAD made 64 relaxations, from unlike sites and from random leaps. At each charge of the main search another learned potential relaxed 44 starts. DFT relaxed 28 structures: the lowest of those and some sites picked for their strain or bonding, and at other charges its own lowest and some with a bond opened. The perfect crystal was searched likewise, with 8 in DFT.", "known_errors": "This kind of calculation missed its small check against measurements. In Si, r²SCAN binds neutral O 44% and neutral B 90% more strongly than measured, and neutral Au 53% more weakly, though measurements average over sites. A weaker check of sites, mostly against images of nitride alloys, passed with 9 of 10: in eight cases in GaN, AlN and diamond (four from one experiment) r²SCAN puts the solute on the observed side of the core, as its size alone would, and in GaN it picks the dislocation that gathers more Al, but not the one that gathers more Mg. Binding energies in other hosts, and the charge levels, are unchecked. In 15 repeats, a cell with 1.8 times the atoms changed r²SCAN's binding by 0.025 eV (3%) on average, and by up to 0.08 eV (20%) for a charged dopant in GaAs. In 5, a longer line changed it by 0.016 eV (1%) on average. In 29 random cases, two searches from different seeds, one twice as wide and neither with exchanges of atoms, gave main values within 0.05 eV in 25. For a vacancy and an interstitial in SiC they differed by 0.6 and 0.7 eV (19 and 66%). In 6 cases the energy at some charge differed by over 0.1 eV, so the other charges and the levels are less sure. On 67 bindings in 14 semiconductors, r²SCAN in VASP differed by 0.024 eV (2%) on average, and at most by 0.18 eV (43%), for Cu in InP. That leaves out five in which VASP ended in another spin state, and those in which it gave no value. In 58 tests of r²SCAN, PBEsol and RPBE on small cells, these settings gave forces within 0.5% of those at 600 eV with the default cores.", "charge": {"at_the_core": 0, "in_the_perfect_crystal": 0}, "binding_energy_eV": {"r²SCAN": 1.01, "HSE06": 1.03, "dielectric-dependent r²SCAN hybrid": 1.04}, "agreement": "All find attraction. They span 0.03 eV, or 3% of their mean size.", "by_charge": {"+2": {"r²SCAN at the core": "3 C at 1.48–1.51 Å, 0.0 μB, but not stable while the clean core is neutral, so the core itself may hold these carriers", "r²SCAN in the perfect crystal": "leaves holes in a band"}, "+1": {"r²SCAN at the core": "3 C at 1.48–1.52 Å, 1.0 μB, but not stable while the clean core is neutral, so the core itself may hold these carriers", "r²SCAN in the perfect crystal": "not calculated"}, "0": {"r²SCAN at the core": "4 C at 1.60–1.68 Å, 0.0 μB", "r²SCAN in the perfect crystal": "4 C at 1.67–1.68 Å, 0.0 μB", "binding_eV": {"r²SCAN": 1.01, "HSE06": 1.03}}, "−1": {"r²SCAN at the core": "3 C at 1.39–1.59 Å, 1.0 μB, but not stable while the clean core is neutral, so the core itself may hold these carriers", "r²SCAN in the perfect crystal": "not calculated"}, "−2": {"r²SCAN at the core": "3 C at 1.36–1.65 Å, 0.0 μB, but not stable while the clean core is neutral, so the core itself may hold these carriers", "r²SCAN in the perfect crystal": "leaves electrons in a band"}}, "charge_levels": {"about": "Transitions between the charges that count, in eV above the perfect crystal's valence edge, so with no shallow, hydrogen-like ones. HSE06 has only the charges that r²SCAN makes stable in or near its gap, at the core or in the crystal. The core's are given only within the window in which the clean core stays neutral, as judged by the clean array's bands and by opening a bond to trap two carriers.", "r²SCAN": {"crystal's_gap": 2.61, "in_the_perfect_crystal": "none found", "window": [0.48, 2.4], "at_the_core": "none found", "binding_eV_with_the_Fermi_level_at_the_window's_ends": [1.01, 1.01]}, "HSE06": {"crystal's_gap": 3.14, "in_the_perfect_crystal": "none found", "window": [0.49, 2.91], "at_the_core": "none found", "binding_eV_with_the_Fermi_level_at_the_window's_ends": [1.03, 1.03]}}, "by_place": {"about": "r²SCAN's binding at each unlike place that it relaxed, with the charge 0 there and in the perfect crystal. The crystal has hexagonal and cubic sites, and the reference is the lower, so a place of the other sort includes their difference.", "columns": ["x from the core's middle (Å)", "y", "the clean site's volume (% over the crystal's)", "nearest atoms", "binding (eV)"], "rows": [[2.5, -2.0, -5.8, "4 C at 1.60–1.68 Å", 1.01], [-2.5, -2.0, -4.2, "4 C at 1.59–1.68 Å", 0.99], [0.1, -2.0, -2.1, "4 C at 1.56–1.77 Å", 0.73], [-0.6, 0.6, 3.0, "4 C at 1.60–1.80 Å", 0.18], [6.2, -9.4, 0.2, "4 C at 1.67–1.68 Å", 0.1, "between the dislocations"], [0.5, 0.7, 5.9, "3 C at 1.51–1.64 Å", -0.11], [0.6, 0.6, 5.9, "4 C at 1.60–1.83 Å", -0.11], [3.1, 0.7, 7.4, "3 C at 1.52–1.66 Å", -0.62]]}, "structures_in_r²SCAN": {"about": "Of the main states. Atoms are given in Å from the guest, with z along the line, and at the core y normal to (0001). The crystal's nearest neighbours are 1.89 Å apart. A Löwdin charge depends on its basis, and suits only a comparison of the two places.", "clean_core": {"period_ang": 6.16, "in_6.16_ang_of_line": {"rings_of_3_4_5_or_7_atoms": {"5": 4, "7": 8}, "atoms_without_their_four_usual_neighbours": {"C bonded to 1 C and 3 Si": 4}}, "shortest_and_longest_bonds_ang": {"Si–C": [1.82, 2.0], "C–C": [1.68, 1.69]}, "least_and_greatest_bond_angle_deg": [92, 136]}, "at_the_core": {"ang_from_the_core's_middle": 3.2, "side": "the extra half-plane's (compressed)", "clean_site's_Voronoi_volume_percent_over_the_crystal's": -5.8, "clean_site's_neighbours": {"C": 4}, "electron's_potential_energy_at_the_clean_site_over_the_far_atoms'_eV": 0.29, "nearest_atoms": "4 C at 1.60–1.68 Å", "ang_off_its_site": 0.03, "host_atoms_that_moved_over_0.3_bonds": 0, "Lowdin_charge_e": 0.1, "moment_added_to_the_cell_muB": 0.0, "atoms": ["C 0.00 0.00 0.00", "C -0.66 -0.63 1.31", "C 1.56 -0.47 -0.03", "C -0.32 1.62 0.17", "C -0.74 -0.50 -1.42", "C -1.86 1.77 0.81", "Si -2.39 -0.02 1.28", "Si 2.53 0.13 1.49", "Si 2.52 0.13 -1.55", "Si 0.43 2.54 -1.46", "Si -0.74 -2.49 1.45", "Si 0.00 0.06 2.98", "Si 1.80 -2.39 -0.05", "Si -0.77 -2.43 -1.57", "Si 0.59 2.54 1.55", "Si -2.55 0.03 -1.70", "Si 0.00 0.06 -3.07", "C 0.10 -3.11 -0.07"]}, "in_the_perfect_crystal": {"nearest_atoms": "4 C at 1.67–1.68 Å", "ang_off_its_site": 0.01, "host_atoms_that_moved_over_0.3_bonds": 0, "Lowdin_charge_e": 0.11, "moment_added_to_the_cell_muB": 0.0, "relaxation_volume_from_the_cell's_pressure_ang3": -9.8, "atoms": ["C 0.00 0.00 0.00", "C -1.57 -0.56 0.00", "C 0.79 -0.56 1.37", "C 0.79 -0.56 -1.37", "C 0.00 1.68 0.00", "Si -2.61 0.00 -1.52", "Si -2.61 0.00 1.52", "Si 2.62 0.00 1.50", "Si 2.62 0.00 -1.50", "Si -0.88 2.46 -1.52", "Si -0.88 2.46 1.52", "Si 1.76 2.46 0.00", "Si -0.01 0.00 3.03", "Si -0.01 0.00 -3.03", "Si -1.73 -2.49 0.00", "Si 0.87 -2.49 1.50", "Si 0.87 -2.49 -1.50", "C 0.00 -3.18 0.00"]}}, "run_times": ["r²SCAN relaxation of the host alone in the dipole's cell, with a search for lower electronic states, in our DFT code (896 atoms): 516 s on 32 vCPUs (AMD EPYC).", "a search of a defect's sites and shapes, with the learned potential PET-MAD, 2 runs (896 atoms): 323 to 447 s each on 16 vCPUs (AMD EPYC).", "r²SCAN relaxation of the defect in the dipole's cell, with a search for lower electronic states, in our DFT code, 28 runs (896 atoms): 31 to 155 s each on one H100.", "relaxations with a learned potential, and not DFT, 8 runs (896 atoms): 5 to 19 s each on one shared H100.", "r²SCAN relaxation of the host after the guest has left, in the dipole's cell, with a search for lower electronic states, in our DFT code, 2 runs (896 atoms): 37 to 39 s each on one H100.", "HSE06 single point of the defect in the dipole's cell, with a search for lower electronic states, in our DFT code, 3 runs (896 atoms): 61 to 86 s each on one H100.", "HSE06 single point of the host alone in the dipole's cell, with a search for lower electronic states, in our DFT code (896 atoms): 58 s on one H200.", "r²SCAN relaxation of carriers that the clean core traps, in the dipole's cell, with a search for lower electronic states, in our DFT code, 2 runs (896 atoms): 707 to 1,144 s each on 32 vCPUs (AMD EPYC).", "HSE06 single point of carriers that the clean core traps, in the dipole's cell, with a search for lower electronic states, in our DFT code (896 atoms): 91 s on one H200.", "dielectric-dependent r²SCAN hybrid single point of the defect in the dipole's cell, with a search for lower electronic states, in our DFT code (896 atoms): 86 s on one H100.", "dielectric-dependent r²SCAN hybrid single point of the host alone in the dipole's cell, with a search for lower electronic states, in our DFT code (896 atoms): 86 s on one H100.", "r²SCAN relaxation of the host alone in the perfect supercell, with a search for lower electronic states, in our DFT code (896 atoms): 455 s on 32 vCPUs (AMD EPYC).", "r²SCAN relaxation of the defect in the perfect supercell, with a search for lower electronic states, in our DFT code, 8 runs (896 atoms): 30 to 40 s each on one H100.", "HSE06 single point of the defect in the perfect supercell, with a search for lower electronic states, in our DFT code (896 atoms): 62 s on one H100.", "HSE06 single point of the host alone in the perfect supercell, with a search for lower electronic states, in our DFT code (896 atoms): 61 s on one H200.", "dielectric-dependent r²SCAN hybrid single point of the defect in the perfect supercell, with a search for lower electronic states, in our DFT code (896 atoms): 85 s on one H100.", "dielectric-dependent r²SCAN hybrid single point of the host alone in the perfect supercell, with a search for lower electronic states, in our DFT code (896 atoms): 88 s on one H100."]}